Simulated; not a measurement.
{"material": "CoAl", "family": "compounds of solder joints and wire bonds", "design": {"compound": "CoAl", "pad": "Co", "solder": "Al"}, "formula": "CoAl", "started_from": "a structure of the plain compound from a list of calculated crystals, which a learned potential may have relaxed", "space_group_of_that_start": "Pm-3m", "method": "r²SCAN, at 0 K, with the cell and atoms relaxed and without spin–orbit coupling", "check_against_measurements": {"summary": "For plain compounds the change of volume passed its check against diffraction, where differences between two missed by 1.6 percentage points (root mean square, 106 crystals), or 2.1 for those of Fe and Co (19). Differences in the heat missed calorimetry's by 11 kJ for each mole of atoms on 44 crystals, and by 9 on 8 of Fe and Co. Young's modulus was compared with measurements on 15, one of them calculated in another structure, while Fe₃Al, tried later, gave no value. The energy above rivals is unchecked.", "properties": {"change of volume": {"bar": "met", "least_change_taken_as_resolved": "2.2 percentage points"}, "heat of reaction": {"bar": "missed, with an error in a change of 11 kJ for each mole of atoms, against a bar of 8 and 27 for predicting no change", "least_change_taken_as_resolved": "11.1 kJ/mol of atoms"}, "Young's modulus": {"bar": "missed, with an error in a ratio of a factor of 1.33, against a bar of 1.22 and 1.58 for predicting no change", "least_change_taken_as_resolved": "34%"}}}, "warnings": "The compound is in the lowest of the ordered structures that were tried, which isn't always the one that is known, and it may form only when hot or under pressure. Most measured compounds of Cu, Ni, Fe and Co give out more heat than is calculated, so a positive heat needn't mean that one doesn't form. The rivals are the elements and a list of binary compounds, calculated in the same way, with no solid solutions or ternary compounds. Phonons aren't tested.", "volume_change_on_forming_from_the_solid_elements_percent": -15.11, "heat_of_formation_kJ_per_mole_of_atoms": -52.24, "energy_above_its_rivals_kJ_per_mole_of_atoms": -24.09, "rivals_lowest_mixture_by_shares_of_the_atoms": {"Co": 0.3, "Co2Al5": 0.7}, "largest_move_of_an_atom_on_relaxing_angstrom": 0.0, "largest_strain_of_the_cells_shape_percent": 0.0, "passes_the_test_of_stability": true, "test_of_stability": "On relaxing, no atom moves by over 0.6 Å and the cell's shape strains by at most 12%. The crystal also lies at most 5 kJ for each mole of atoms above its rivals, or, if the compound without additives already lies above its own rivals, at most 5 kJ more than that.", "volume_cubic_angstrom_per_atom": 11.264, "density_g_per_cm3": 6.333, "structure_before_relaxing": {"cell_angstrom": [[2.8497, 0.0, 0.0], [0.0, 2.8497, 0.0], [0.0, 0.0, 2.8497]], "symbols": ["Al", "Co"], "fractional_positions": [[0.0, 0.0, 0.0], [0.5, 0.5, 0.5]]}, "structure_after_relaxing": {"cell_angstrom": [[2.8243, 0.0, 0.0], [0.0, 2.8243, 0.0], [0.0, 0.0, 2.8243]], "symbols": ["Al", "Co"], "fractional_positions": [[0.0, 0.0, 0.0], [0.5, 0.5, 0.5]]}, "hill_moduli_GPa": {"young": 284.4, "bulk": 195.0, "shear": 113.2}, "elastic_constants_in_the_relaxed_structures_axes_GPa": [[282.8, 151.1, 151.1, 0.0, 0.0, 0.0], [151.1, 282.8, 151.1, 0.0, 0.0, 0.0], [151.1, 151.1, 282.8, 0.0, 0.0, 0.0], [0.0, 0.0, 0.0, 162.6, 0.0, 0.0], [0.0, 0.0, 0.0, 0.0, 162.6, 0.0], [0.0, 0.0, 0.0, 0.0, 0.0, 162.6]], "elasticity": "Voigt order xx, yy, zz, yz, xz, xy, with engineering shears, from stresses under strains of about 1% with the atoms relaxed. The moduli are Hill's means for random grains.", "moments_from_a_parallel_start_bohr_magnetons": [-0.01, 0.18], "run_times": ["r²SCAN relaxation of the cell, 2 runs (2 atoms): 18 to 23 s each on 4 vCPUs (AMD EPYC).", "r²SCAN relaxation in a strained cell, 3 runs (2 atoms): 111 to 149 s each on 4 vCPUs (Intel Xeon)."]}